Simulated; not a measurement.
{"formula": "Cs3K2AgBi2", "space_group": "R-3m", "property": "refractive index and optical absorption", "method": {"name": "r²SCAN with spin–orbit coupling, by independent particles, with the shift that would give HSE06's gap without the coupling, and without excitons, local fields or phonons", "program": "dft", "known_error": "In our tests it missed 15 measured gaps of compounds of Tl, Pb or Bi by 0.4 eV on average, mostly too low, and eight refractive indices were 4% too high."}, "notes": ["Each transition is smeared by 0.1 eV, which limits how well an onset is placed.", "The remaining notes are on the crystal's structure and ground state.", "With spin–orbit coupling a gap in r²SCAN+rVV10 is usually too narrow, so it needn't be nearer the real one than the gap without."], "caution": "The crystal's structure or ground state is in some doubt; see the notes after the results.", "values": {"refractive_index_at_long_wavelengths": 2.81, "electronic_permittivity": 7.9, "refractive_index_at_589_nm": 3.38, "refractive_index_at_589_nm_by_polarisation": {"across c": 3.15, "along c": 3.82}, "birefringence_at_long_wavelengths": 0.44, "birefringence_at_589_nm": 0.674, "abbe_number": null, "onset_of_direct_absorption_at_1_per_μm_eV": 1.18, "onset_above_band_gap_eV": 0.47, "onset_of_direct_absorption_at_10_per_μm_eV": 1.75, "direct_absorption_at_589_nm_per_μm": 28, "efficiency_of_an_ideal_solar_cell_0.5_μm_thick_by_direct_absorption_percent": 15.9}, "structure": {"cell": {"a": 6.274, "c": 29.746}, "sites": [["Cs", "3a", 0, 0, 0], ["Cs", "6c", 0, 0, 0.1378], ["K", "6c", 0, 0, 0.2846], ["Ag", "3b", 0, 0, 0.5], ["Bi", "6c", 0, 0, 0.4074]], "relaxed_in": "r²SCAN+rVV10", "starting_structure": "a guess, made by putting other elements into another crystal's structure, and relaxing or resizing it with learned potentials"}, "ground_state": {"method": "r²SCAN+rVV10", "program": "dft", "energy_above_hull_meV_per_atom": 0, "magnetic_order": "none"}, "notes_on_the_results": {"notes": ["Every transition is moved up by 0.07 eV, which without the coupling would make the least direct gap 1.48 eV, as in HSE06. The coupling narrows r²SCAN's least direct gap by 0.36 eV, to 1.06 eV, which the shift makes 1.12 eV. It narrows r²SCAN's band gap by 0.40 eV, and the same change turns the 1.11 eV in HSE06 into 0.71 eV.", "The polarisations' onsets lie close together: their spread, from where one reaches 1 per μm to where all do, is 0.06 eV.", "Up to 8 eV, the mean ε₂, smoothed by 0.1 eV, has peaks of 12 at 2.8 eV and 6.0 at 4.3 eV.", "Light of 589 nm lies above the direct gap, so the index there is the real part of a complex one, which we haven't tested and which can change fast with the wavelength. The mean index doesn't rise from 656 nm to 486, where it is 3.68 and 3.11, so it has no Abbe number.", "Sunlight (AM1.5G) offers 60.2 mA/cm² above the band gap of 0.71 eV, of which a film 500 nm thick on a mirror, with no reflection at its front, absorbs 41.0 by direct transitions. With only the radiative loss of a perfect absorber with that gap, a film's efficiency would be 15.9%. With so indirect a gap a real film also absorbs with a phonon's help, as silicon does, and could be far more efficient.", "Without the coupling, by the same functional and shift, absorption would reach 1 per μm at 1.52 eV, which is 0.41 eV above its band gap of 1.11 eV; the spread between polarisations would be 0.09 eV; at 589 nm the absorption would be 14 per μm and the index 3.92; a film's efficiency would be 20.9%.", "The remaining notes are on the crystal's structure and ground state.", "At its size, the gap in r²SCAN+rVV10 is typically 20 to 40% too narrow, by our tests, and can be under half the real one."]}, "run_times": {"this_property": ["r²SCAN single point, 2 runs (8 atoms): 4 s (32 k-points) and 5 s (108 k-points) on 4 vCPUs (AMD EPYC).", "r²SCAN single point with band energies, 2 runs (8 atoms, 32 k-points): 9 s (bands at 40 k-points) and 13 s (bands at 6 k-points) on 4 vCPUs.", "HSE06 single point with band energies (8 atoms, 49 k-points, bands at 3 k-points): 23 s on 16 vCPUs (Intel Xeon).", "r²SCAN+SOC single point with band energies (8 atoms, 32 k-points, with a search for the band edges over many further k-points): 10 s on 16 vCPUs (Intel Xeon).", "r²SCAN+SOC single point with independent-particle optics (8 atoms, 108 k-points, 2,916-point k-mesh for the optics, 208 bands): 8.6 min on 16 vCPUs (Intel Xeon).", "r²SCAN single point with independent-particle optics (8 atoms, 108 k-points, 2,916-point k-mesh for the optics, 104 bands): 65 s on 16 vCPUs (Intel Xeon).", "r²SCAN single point with independent-particle optics (8 atoms, 49 k-points, 104 bands, k·p interpolation between the k-points): 19 s on 4 vCPUs (AMD EPYC).", "Together these used 2.8 vCPU-hours."]}}